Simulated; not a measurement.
{"formula": "LuMg2", "space_group": "P6_3/mmc", "property": "relaxed structure and formation energy", "method": {"name": "r²SCAN", "program": "dft", "known_error": "On alloys and other crystals with few anions or none in our tests, it missed measured formation enthalpies by 0.05 eV per atom and volumes by 1.5% on average. Its competing phases and elements may have used one too. Put on one zero, their energies agreed within 0.13 meV per atom in nine of ten, but about one magnetic run in fifty ended in another state."}, "notes": ["A learned potential took the relaxation's first steps, and DFT finished it. No distortion of lower symmetry was looked for, except any that an order of spins or orbitals brings, so the crystal may be unstable against one.", "The hull is built from a list of measured and predicted phases of these elements, in the same method. Most of those were relaxed by a learned potential and then loosely by DFT, which in a few left the potential's cell as it was.", "The states at the Fermi level are averaged over about 0.1 eV.", "A label such as Mg1 counts that element's sites, in the structure's order.", "The formation energy is relative to hcp Lu (ferromagnetic in r²SCAN, unlike the real metal; the moments lower it by about 25 meV per atom) and hcp Mg."], "caution": "Some of these results are doubtful; see the notes after them.", "values": {"formation_energy_eV_per_atom": -0.05, "energy_above_hull_meV_per_atom": 0, "cohesive_energy_eV_per_atom": 2.63, "band_gap_eV": 0.0, "states_at_fermi_level_per_eV_per_atom": 0.76, "unenhanced_sommerfeld_coefficient_mJ_per_K2_per_mol_of_atoms": 1.78, "density_g_per_cm3": 5.01, "volume_Å3_per_atom": 24.72, "magnetic_order": "none", "dimensions_of_bonding": 3, "is_polar": false, "nearest_neighbours_Å": {"Mg–Mg": 2.9, "Lu–Mg": 3.46}, "neighbours": {"Lu": "12 Mg (3 at 3.46, 6 at 3.48 and 3 at 3.49 Å) and 4 Lu (1 at 3.63 and 3 at 3.64 Å)", "Mg1": "6 Mg at 2.99 Å and 6 Lu at 3.49 Å [icosahedron]", "Mg2": "6 Mg (2 at 2.90, 2 at 2.99 and 2 at 3.05 Å) and 6 Lu (2 at 3.46 and 4 at 3.48 Å) [icosahedron]"}, "lowest_mixture_of_other_formulas": [{"formula": "Lu5Mg24", "space_group": "I-43m", "share_of_atoms": 0.509, "formation_energy_eV_per_atom": -0.028, "structure_is_from": "the Materials Project"}, {"formula": "LuMg", "space_group": "Pm-3m", "share_of_atoms": 0.491, "formation_energy_eV_per_atom": -0.045, "structure_is_from": "the Materials Project"}], "energy_above_that_mixture_meV_per_atom": -13}, "structure": {"cell": {"a": 5.947, "c": 9.685}, "sites": [["Lu", "4f", "1/3", "2/3", 0.0628], ["Mg", "2a", 0, 0, 0], ["Mg", "6h", 0.829, 0.658, 0.25]], "relaxed_in": "r²SCAN", "before_relaxation": {"source": "a calculated one from the Open Quantum Materials Database", "space_group": "P6_3/mmc", "cell": {"a": 5.98, "c": 9.68}, "sites": [["Lu", "4f", "1/3", "2/3", 0.0636], ["Mg", "2a", 0, 0, 0], ["Mg", "6h", 0.8289, 0.6578, 0.25]]}}, "notes_on_the_results": {"notes": ["Another structure of this formula, one built by analogy with a form of YMg₂, in space group Fd-3m, lies 5 meV per atom above the crystal, which counts as a tie, and has nearly the same volume.", "The relaxed crystal is itself among the listed phases, one built by analogy with a form of TmMg₂.", "No lower state came from starting with parallel or opposed spins. The first, coarse run had moments, which died in the relaxation."]}, "run_times": {"relaxation_and_ground_state": ["r²SCAN single point, 12 runs (12 atoms): from 11 s (144 k-points, light settings) to 43 s (144 k-points, spin-polarised, light settings) on 4 vCPUs (AMD EPYC), summing to 5.3 min.", "r²SCAN single point, 4 runs (24 atoms, 72 k-points, spin-polarised, light settings): 18 to 26 s each on 16 vCPUs (AMD EPYC), summing to 85 s.", "r²SCAN relaxation, 2 runs (12 atoms, 196 k-points, spin-polarised, 4 steps): 17 to 36 s each on 16 vCPUs (AMD EPYC).", "r²SCAN single point with band energies (12 atoms, 196 k-points, bands at 88 k-points): 12 s on 16 vCPUs (AMD EPYC).", "Together these used 61 vCPU-minutes."]}}